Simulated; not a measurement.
{"material": "amorphous SiO₂/largely crystalline HfO₂ with an oxide layer of 50% Ga and 50% Lu", "family": "dipole layers between amorphous silica and largely crystalline hafnia", "design": {"dopant": "Ga", "codopant": "Lu", "share": 50}, "added_cations_1e14_per_cm2": {"Ga": 3.63, "Lu": 3.63}, "method": "Learned potentials made this structure. NEP89 quenched the two films, and PET-MAD relaxed them, and then, with every mass set to 25 u, melted the middle of the stack at 5000 K, held it at 3200 K for 4.5 ps, cooled it to 1400 K in 9 ps and then to 100 K, and relaxed it. r²SCAN at 500 eV (PAW, Γ point, dipole correction) then relaxed it for up to 12 steps, towards 0.12 eV/Å. Atoms tagged 0 stayed where the potentials put them, and those tagged 2 moved as one body. The undoped stacks' and crystalline oxides' values were calculated beforehand in the DFT code, with the same PAW files. A threshold shift is the vacuum step of a blank, which is the same stack with a layer of HfO₂, less this stack's.", "check_against_measurements": "This method missed its check: for six elements, differences between mean shifts were 0.32 V off, where 0.25 was allowed and predicting no change gives 0.44. That supports a large change's direction, and not its size. The other quantities are unchecked. No measured shift was compared for Ga. No measured shift was compared for Lu.", "limits": "There is no silicon channel, gate metal or fixed charge, and the layer was put at the interface by hand. The potentials have no explicit long-range electrostatics. PET-MAD's energies favour large dipoles more than r²SCAN's do, so it probably exaggerates differences between layers. The slab's free faces can set its gap. The melt's height is fixed by an assumed volume for each oxide, which the added thickness mostly repeats.", "note": "This is one small glass. Its step scatters from glass to glass by 0.6 to 1.2 V, depending on the layer, so only the mean of many is a prediction. A state's shares are as the DFT code divides it among the atoms, and another division would give other shares.", "zero_of_the_shifts": "The blank only adds HfO₂ to HfO₂, which should shift nothing, yet its vacuum step lies 0.26 ± 0.05 V from that of the stack with no layer, for an unknown cause. So the zero of these shifts is unsure by about that much, and those from the blank were mostly more negative than the measured ones.", "threshold_shift_of_all_cells_V": {"mean": 0.022, "standard_error": 0.071, "cells": 127, "mean_from_the_stack_with_no_layer": 0.288}, "r2SCAN": {"vacuum_step_hafnia_less_silica_eV": -1.176, "slab_gap_eV": 3.87, "highest_filled_state_shares": {"O": 0.9, "Si": 0.0, "Hf": 0.0, "Ga": 0.03, "Lu": 0.07}, "lowest_empty_state_shares": {"O": 0.53, "Si": 0.01, "Hf": 0.23, "Ga": 0.21, "Lu": 0.02}, "threshold_shift_V": -0.395, "largest_force_left_eV_per_angstrom": 0.179, "dopants": {"Ga": {"effective_coordination_number": 4.1, "oxygen_bond_angstrom": 1.877, "share_of_its_oxygens_on_Si": 0.0, "share_of_its_oxygens_on_Hf": 0.85}, "Lu": {"effective_coordination_number": 5.09, "oxygen_bond_angstrom": 2.208, "share_of_its_oxygens_on_Si": 0.4, "share_of_its_oxygens_on_Hf": 0.55}}, "Si_O_Si_bridges": 45, "oxygens_on_one_Si": 6, "O_O_bonds": 0}, "structure_from_the_learned_potentials": {"cell_angstrom": [10.5, 10.5, 29.0], "elements": "O Si Si O O Si Si O O Si O O O O O O Si Si O O O O O Si O O O O O Si O O Si Si Si O O O O O Si O Si O O Si O Si O O O O O O Si Si Si O Si O Si O O O O O Si Si Si O O O O O O O Hf O O Hf Hf O Hf O Hf O O Hf O O O Hf O O Hf O Hf O O Hf O O O O Hf O O O Hf Hf O O O Hf O Hf O Hf O O O Hf O Hf O Hf O O O Hf O O Hf O O Hf O Hf O O O Hf O O O O Ga O O Ga O O Lu O Ga O Ga O Lu Lu O Lu O O", "tags": "01110110100100100000110011110000010110001101001101000110001101001101100012212112121121211212222111121122221221122221211121122112121112212211212211111111111111111111", "positions_angstrom": [[3.617, 1.126, 7.471], [0.387, 1.178, 11.502], [8.152, 1.055, 12.077], [8.133, 0.9, 10.435], [2.63, 7.328, 5.644], [7.081, 5.971, 11.903], [3.264, 1.554, 11.604], [6.095, 4.151, 5.881], [8.709, 6.966, 15.627], [1.507, 3.139, 6.267], [9.418, 0.23, 6.098], [1.864, 8.394, 9.959], [2.141, 4.634, 6.028], [0.182, 6.115, 6.09], [6.16, 3.011, 10.264], [10.441, 2.784, 5.935], [6.279, 2.517, 6.071], [1.749, 6.162, 6.42], [7.219, 9.412, 6.95], [8.988, 1.961, 8.021], [3.613, 0.138, 12.327], [9.641, 1.771, 12.369], [2.459, 2.173, 5.37], [8.832, 9.543, 7.051], [6.347, 4.573, 12.477], [4.346, 8.661, 10.967], [8.275, 5.737, 10.878], [2.085, 8.461, 12.466], [9.32, 8.074, 6.654], [2.61, 7.685, 8.74], [4.846, 8.746, 6.411], [6.202, 2.205, 7.67], [6.778, 5.261, 6.872], [8.968, 6.203, 14.215], [9.443, 6.507, 7.026], [0.128, 1.422, 9.925], [6.968, 2.094, 12.564], [1.699, 2.822, 7.862], [9.465, 6.393, 8.658], [7.808, 2.2, 5.62], [0.933, 8.579, 11.24], [5.89, 6.655, 11.066], [3.26, 8.761, 6.187], [10.189, 7.584, 11.021], [5.09, 1.649, 5.355], [9.194, 1.832, 6.396], [3.116, 1.552, 9.982], [3.708, 8.99, 12.406], [9.324, 9.931, 8.549], [0.234, 5.026, 10.8], [3.969, 6.852, 9.053], [2.619, 8.9, 7.665], [6.53, 4.688, 8.371], [10.449, 6.616, 13.716], [5.92, 3.098, 11.843], [3.077, 2.262, 8.498], [6.088, 8.315, 7.317], [6.265, 6.781, 6.827], [9.743, 6.151, 10.265], [1.719, 1.95, 12.069], [3.602, 1.123, 5.84], [4.359, 2.666, 12.098], [8.343, 5.433, 6.527], [1.749, 6.509, 8.028], [8.012, 10.203, 12.875], [8.862, 4.617, 14.009], [5.746, 3.326, 8.748], [9.237, 0.92, 9.232], [5.085, 7.58, 10.036], [5.972, 8.356, 8.95], [3.092, 10.142, 5.337], [4.138, 3.494, 8.598], [3.291, 1.945, 16.309], [0.169, 7.904, 21.639], [0.218, 9.655, 23.594], [1.425, 7.487, 17.699], [1.583, 9.653, 22.119], [3.884, 4.62, 17.763], [4.62, 3.984, 14.778], [6.832, 2.646, 22.138], [0.322, 7.814, 19.303], [5.421, 0.901, 21.649], [7.668, 3.066, 18.224], [4.015, 2.149, 19.241], [9.424, 4.397, 23.23], [9.324, 3.307, 19.171], [8.276, 9.651, 23.659], [0.39, 4.382, 19.456], [1.492, 2.654, 19.971], [7.944, 4.396, 21.851], [10.456, 1.664, 16.416], [6.832, 6.147, 22.137], [3.019, 9.651, 23.654], [8.278, 6.151, 23.659], [1.583, 2.652, 22.116], [6.562, 9.586, 19.96], [5.05, 8.142, 19.436], [6.156, 6.097, 15.86], [1.908, 0.326, 17.675], [6.835, 9.648, 22.133], [1.32, 9.583, 20.018], [6.441, 2.76, 19.978], [5.462, 2.647, 23.61], [5.417, 4.396, 21.651], [1.582, 6.153, 22.119], [2.698, 7.904, 21.835], [9.49, 9.124, 18.204], [7.947, 7.898, 21.846], [9.422, 7.899, 23.229], [4.962, 4.354, 19.537], [4.593, 6.233, 19.906], [5.418, 7.892, 21.651], [8.277, 2.646, 23.663], [9.424, 0.9, 23.228], [5.463, 6.145, 23.61], [4.924, 7.747, 15.682], [0.167, 4.402, 21.638], [5.59, 0.875, 19.501], [1.583, 3.77, 14.701], [1.264, 4.417, 17.63], [0.219, 2.652, 23.595], [0.005, 10.187, 16.772], [7.421, 1.04, 18.405], [4.165, 4.4, 23.232], [5.462, 9.649, 23.6], [1.435, 2.862, 16.424], [1.368, 6.145, 20.024], [2.701, 0.901, 21.833], [6.206, 2.876, 16.662], [4.166, 7.9, 23.232], [4.211, 7.592, 17.63], [9.463, 6.256, 18.806], [2.384, 0.787, 19.578], [2.696, 4.405, 21.835], [0.218, 6.151, 23.596], [7.339, 9.692, 17.602], [0.172, 0.906, 21.637], [4.167, 0.899, 23.23], [8.285, 4.376, 16.726], [3.962, 9.943, 19.764], [7.949, 0.899, 21.843], [7.903, 6.2, 17.502], [3.02, 2.652, 23.646], [3.02, 6.154, 23.651], [6.7, 4.916, 18.709], [0.41, 10.062, 11.607], [2.81, 6.253, 17.501], [8.563, 10.378, 16.154], [4.375, 8.191, 13.622], [3.12, 4.892, 14.373], [5.252, 10.412, 17.6], [6.793, 7.77, 18.253], [6.842, 4.258, 15.069], [7.7, 6.804, 13.211], [4.482, 3.331, 16.521], [3.06, 6.351, 15.601], [3.593, 0.083, 16.746], [3.246, 9.213, 15.634], [0.55, 4.646, 12.852], [8.357, 9.064, 14.556], [6.538, 8.91, 15.752], [1.742, 7.78, 14.554], [0.159, 9.15, 15.116], [2.345, 5.725, 13.013]]}, "structure_after_r2SCAN": {"cell_angstrom": [10.5, 10.5, 29.0], "elements": "O Si Si O O Si Si O O Si O O O O O O Si Si O O O O O Si O O O O O Si O O Si Si Si O O O O O Si O Si O O Si O Si O O O O O O Si Si Si O Si O Si O O O O O Si Si Si O O O O O O O Hf O O Hf Hf O Hf O Hf O O Hf O O O Hf O O Hf O Hf O O Hf O O O O Hf O O O Hf Hf O O O Hf O Hf O Hf O O O Hf O Hf O Hf O O O Hf O O Hf O O Hf O Hf O O O Hf O O O O Ga O O Ga O O Lu O Ga O Ga O Lu Lu O Lu O O", "tags": "01110110100100100000110011110000010110001101001101000110001101001101100012212112121121211212222111121122221221122221211121122112121112212211212211111111111111111111", "positions_angstrom": [[3.617, 1.126, 7.471], [0.329, 0.973, 11.529], [8.049, 0.994, 12.009], [8.057, 0.939, 10.37], [2.63, 7.328, 5.644], [7.019, 5.894, 11.803], [3.179, 1.428, 11.574], [6.095, 4.151, 5.881], [8.586, 6.78, 15.451], [1.507, 3.139, 6.267], [9.418, 0.23, 6.098], [1.813, 8.34, 9.959], [2.141, 4.634, 6.028], [0.182, 6.115, 6.09], [6.156, 2.951, 10.238], [10.441, 2.784, 5.935], [6.279, 2.517, 6.071], [1.749, 6.162, 6.42], [7.219, 9.412, 6.95], [8.988, 1.961, 8.021], [3.449, 0.002, 12.322], [9.57, 1.588, 12.376], [2.459, 2.173, 5.37], [8.832, 9.543, 7.051], [6.244, 4.52, 12.373], [4.26, 8.646, 10.924], [8.184, 5.64, 10.767], [2.042, 8.198, 12.517], [9.32, 8.074, 6.654], [2.61, 7.685, 8.74], [4.846, 8.746, 6.411], [6.202, 2.205, 7.67], [6.778, 5.261, 6.872], [8.925, 6.0, 14.065], [9.443, 6.507, 7.026], [0.105, 1.286, 9.964], [6.929, 2.079, 12.561], [1.699, 2.822, 7.862], [9.465, 6.393, 8.658], [7.808, 2.2, 5.62], [0.921, 8.383, 11.279], [5.844, 6.652, 11.041], [3.26, 8.761, 6.187], [10.191, 7.374, 11.049], [5.09, 1.649, 5.355], [9.194, 1.832, 6.396], [3.055, 1.501, 9.954], [3.61, 8.855, 12.392], [9.324, 9.931, 8.549], [0.066, 4.772, 10.617], [3.969, 6.852, 9.053], [2.619, 8.9, 7.665], [6.53, 4.688, 8.371], [10.448, 6.312, 13.634], [5.841, 3.017, 11.794], [3.077, 2.262, 8.498], [6.088, 8.315, 7.317], [6.265, 6.781, 6.827], [9.682, 6.011, 10.218], [1.632, 1.808, 12.066], [3.602, 1.123, 5.84], [4.332, 2.479, 12.034], [8.343, 5.433, 6.527], [1.749, 6.509, 8.028], [7.788, 10.091, 12.668], [8.71, 4.44, 13.793], [5.746, 3.326, 8.748], [9.212, 0.91, 9.222], [5.06, 7.593, 10.023], [5.972, 8.356, 8.95], [3.092, 10.142, 5.337], [4.138, 3.494, 8.598], [3.054, 1.695, 15.824], [-0.338, 7.72, 21.22], [-0.29, 9.472, 23.175], [0.995, 7.264, 17.081], [1.076, 9.47, 21.7], [3.546, 4.291, 17.276], [4.494, 3.825, 14.407], [6.325, 2.463, 21.719], [-0.057, 7.629, 18.818], [4.914, 0.718, 21.23], [7.266, 2.852, 17.902], [3.557, 1.936, 18.788], [8.917, 4.214, 22.811], [8.94, 3.05, 18.822], [7.769, 9.468, 23.241], [-0.091, 4.263, 19.067], [1.044, 2.484, 19.544], [7.436, 4.213, 21.432], [10.08, 1.743, 16.082], [6.325, 5.964, 21.718], [2.512, 9.468, 23.235], [7.771, 5.967, 23.24], [1.076, 2.469, 21.698], [6.098, 9.384, 19.573], [4.567, 7.919, 19.053], [5.96, 5.87, 15.567], [1.491, 0.315, 17.223], [6.328, 9.465, 21.714], [0.859, 9.391, 19.546], [5.957, 2.567, 19.588], [4.955, 2.463, 23.191], [4.909, 4.213, 21.232], [1.075, 5.97, 21.7], [2.191, 7.72, 21.416], [9.064, 8.959, 17.834], [7.44, 7.715, 21.427], [8.915, 7.716, 22.81], [4.52, 4.141, 19.107], [4.14, 5.999, 19.503], [4.911, 7.709, 21.232], [7.77, 2.463, 23.244], [8.917, 0.717, 22.809], [4.956, 5.962, 23.191], [4.659, 7.463, 15.422], [-0.34, 4.219, 21.219], [5.132, 0.674, 19.108], [1.454, 3.611, 14.564], [0.966, 4.375, 17.31], [-0.288, 2.469, 23.176], [-0.545, 10.289, 16.463], [7.011, 0.831, 18.144], [3.658, 4.217, 22.813], [4.954, 9.466, 23.182], [1.236, 2.682, 16.234], [0.972, 6.016, 19.595], [2.193, 0.718, 21.414], [5.976, 2.566, 16.258], [3.658, 7.716, 22.813], [3.736, 7.281, 17.289], [9.095, 6.046, 18.483], [1.938, 0.622, 19.178], [2.189, 4.222, 21.417], [-0.289, 5.967, 23.177], [6.965, 9.47, 17.372], [-0.336, 0.723, 21.219], [3.66, 0.716, 22.811], [7.983, 4.189, 16.467], [3.491, 9.753, 19.353], [7.442, 0.716, 21.424], [7.493, 6.003, 17.148], [2.513, 2.469, 23.227], [2.512, 5.97, 23.232], [6.287, 4.696, 18.343], [0.372, 9.866, 11.659], [2.373, 5.882, 17.061], [8.071, 10.355, 15.87], [4.494, 8.061, 13.458], [2.969, 4.682, 13.952], [4.863, 10.154, 17.245], [6.344, 7.514, 17.991], [6.706, 3.988, 14.738], [7.697, 6.723, 13.075], [4.264, 3.043, 16.046], [2.82, 6.138, 15.159], [3.252, -0.087, 16.352], [2.945, 9.002, 15.3], [0.428, 4.248, 12.615], [7.996, 8.872, 14.312], [6.288, 8.612, 15.57], [1.258, 7.713, 14.818], [-0.281, 9.194, 14.881], [2.31, 4.991, 12.359]]}, "run_times": ["melt and quench of 2 cells with the learned potential PET-MAD, 64 runs (164 atoms): 2,019 to 6,539 s each on 4 vCPUs (AMD EPYC, Intel Xeon).", "r²SCAN relaxation, 128 runs (164 atoms): 152 to 1,283 s each on 16 vCPUs (AMD EPYC, Intel Xeon).", "HSE06 single point, 3 runs (164 atoms): 629 to 732 s each on 16 vCPUs (AMD EPYC)."]}